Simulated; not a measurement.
{"formula": "Ti5Ru", "space_group": "P6_3/mmc", "property": "Bader charges", "method": {"name": "r²SCAN, with Bader's analysis of the density", "program": "our DFT code", "known_error": "In our tests on over 100 crystals, our DFT code's and VASP's mean charges of an element differed by 0.01 e in the median, and by about 0.3 e at most, in perchlorates, where our DFT code's match a calculation with all the electrons."}, "notes": ["Sites are numbered by element in the order of the structure's list, and are given only where an element's atoms differ by 0.05 e or more.", "A Bader charge is not an oxidation state: in a salt it's usually smaller, and in an alloy it also counts how the atoms share the space.", "Our own script averages the atoms' charges, and gives any maximum of the density on a bond between two like atoms of a non-metal or metalloid to those atoms.", "Electrons between the atoms, as in an electride, count as an atom's unless the density has a maximum there."], "caution": "The crystal's structure or ground state is in some doubt; see the notes after the results.", "structure": {"cell": {"a": 5.471, "c": 7.756}, "sites": [["Ti", "4f", "1/3", "2/3", 0.069], ["Ti", "6h", 0.8291, 0.6582, 0.25], ["Ru", "2a", 0, 0, 0]], "relaxed_in": "r²SCAN", "starting_structure": "a calculated one from the Open Quantum Materials Database"}, "values": {"mean_charges_e": {"Ti": 0.51, "Ru": -2.54}, "charges_of_unlike_sites_e": {"Ti1": 0.74, "Ti2": 0.35}, "mean_basin_volumes_Å3": {"Ti": 14.7, "Ru": 27.0}}, "ground_state": {"method": "r²SCAN", "program": "our DFT code", "energy_above_hull_meV_per_atom": 119, "magnetic_order": "ferromagnetic"}, "notes_on_the_results": {"notes": ["The remaining notes are on the crystal's structure and ground state.", "Another structure of this formula, one from Alexandria in space group P4/mmm, lies 62 meV per atom below the crystal.", "DFT often gives a metal weak moments that the real one lacks, so this one's may not be real."]}, "run_times": {"this_property": ["Our DFT code, r²SCAN single point with Bader charges (12 atoms, 567 k-points, spin-polarised): 19 s on 16 vCPUs (AMD EPYC)."]}}